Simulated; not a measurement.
{"formula": "Fe8Co2Ni", "space_group": "C2/m", "property": "relaxed structure and formation energy", "method": {"name": "r²SCAN", "program": "dft", "known_error": "On magnetic metals in our tests, it missed measured formation enthalpies by 0.08 eV per atom and volumes by 2% on average. Its competing phases and elements may have used any of our builds. Put on one zero, their energies agreed within 0.13 meV per atom in nine of ten, but about one magnetic run in fifty ended in another state."}, "notes": ["A learned potential took the relaxation's first steps, and DFT finished it. No distortion of lower symmetry was looked for, except any that an order of spins or orbitals brings, so the crystal may be unstable against one.", "The hull is built from a list of measured and predicted phases of these elements, in the same method. Most of those were relaxed by a learned potential and then loosely by DFT, which in a few left the potential's cell as it was.", "In our tests the cohesive energies of 22 transition metals missed by 0.4 eV per atom on average, and a compound carries its elements' errors in proportion.", "The states at the Fermi level are averaged over about 0.1 eV.", "A label such as Fe1 counts that element's sites, in the structure's order.", "The formation energy is relative to ferromagnetic bcc Fe, ferromagnetic fcc Co (lower in r²SCAN than its usual form) and ferromagnetic fcc Ni.", "Our list of phases has no other structure of this formula, so none was compared.", "r²SCAN puts the magnetic metals Cr, Fe and Co too low in energy beside many of their compounds, so one that has been made can seem unstable, most of all where that element is among its competing phases. In our tests, the formation energies of CoSb, Co₂P, Zr₂Co, HfCo₂, FeGe, FeSi and Cr₃Si lay about 0.1 to 0.2 eV per atom above measured ones, but those of Pt's alloys with Cr or Fe (CrPt₃, FePt, FePt₃ and Fe₃Pt) lay about as far below.", "r²SCAN can give a metal moments that are too large, or that the real one lacks, and can choose the wrong order."], "structure": {"cell": {"a": 14.521, "b": 2.848, "c": 6.37, "beta": 105.43}, "sites": [["Fe", "4i", 0.0924, 0, 0.4559], ["Fe", "4i", 0.1824, 0, 0.9043], ["Fe", "4i", 0.3622, 0, 0.8176], ["Fe", "4i", 0.4549, 0, 0.2737], ["Co", "4i", 0.2718, 0, 0.3641], ["Ni", "2a", 0, 0, 0]], "relaxed_in": "r²SCAN", "before_relaxation": {"source": "a calculated one from the Alexandria database", "space_group": "C2/m", "cell": {"a": 14.55, "b": 2.862, "c": 6.372, "beta": 105.51}, "sites": [["Fe", "4i", 0.0915, 0, 0.4543], ["Fe", "4i", 0.1818, 0, 0.9067], ["Fe", "4i", 0.3621, 0, 0.8164], ["Fe", "4i", 0.4544, 0, 0.2742], ["Co", "4i", 0.2724, 0, 0.3625], ["Ni", "2a", 0, 0, 0]]}}, "values": {"formation_energy_eV_per_atom": -0.092, "energy_above_hull_meV_per_atom": 25, "cohesive_energy_eV_per_atom": 4.77, "band_gap_eV": 0.0, "states_at_fermi_level_per_eV_per_atom": 0.48, "unenhanced_sommerfeld_coefficient_mJ_per_K2_per_mol_of_atoms": 1.12, "density_g_per_cm3": 8.15, "volume_Å3_per_atom": 11.54, "magnetic_order": "ferromagnetic", "kind_of_order_is_decided_in_this_method": true, "net_moment_μB_per_formula_unit": 26.53, "dimensions_of_bonding": 3, "is_polar": false, "nearest_neighbours_Å": {"Fe–Co": 2.44, "Fe–Fe": 2.47, "Fe–Ni": 2.47}, "neighbours": {"Fe1": "3 Co (2 at 2.46 and 1 at 2.82 Å), 10 Fe (6 at 2.47 to 2.48 and 4 at 2.81 to 2.88 Å) and 1 Ni at 2.86 Å", "Fe2": "3 Co (2 at 2.45 and 1 at 2.87 Å), 10 Fe (6 at 2.47 to 2.49 and 4 at 2.81 to 2.85 Å) and 1 Ni at 2.87 Å", "Fe3": "3 Co (2 at 2.44 and 1 at 2.84 Å), 9 Fe (4 at 2.47 to 2.49 and 5 at 2.81 to 2.87 Å) and 2 Ni at 2.48 Å", "Fe4": "11 Fe (6 at 2.47 to 2.48 and 5 at 2.83 to 2.87 Å), 2 Ni at 2.47 Å and 1 Co at 2.87 Å", "Co": "10 Fe (6 at 2.44 to 2.46 and 4 at 2.82 to 2.87 Å) and 4 Co (2 at 2.45 and 2 at 2.85 Å)", "Ni": "12 Fe (8 at 2.47 to 2.48 and 4 at 2.86 to 2.87 Å) and 2 Ni at 2.85 Å"}, "lowest_mixture_of_other_formulas": [{"formula": "Fe5Co2", "space_group": "R-3m", "share_of_atoms": 0.636, "formation_energy_eV_per_atom": -0.146, "structure_is_from": "Alexandria"}, {"formula": "Fe8Ni", "space_group": "I4/mmm", "share_of_atoms": 0.234, "formation_energy_eV_per_atom": -0.044, "structure_is_from": "Alexandria"}, {"formula": "FeNi", "space_group": "P4/mmm", "share_of_atoms": 0.13, "formation_energy_eV_per_atom": -0.105, "structure_is_from": "the Materials Project"}], "energy_above_that_mixture_meV_per_atom": 25}, "notes_on_the_results": {"notes": ["The relaxed crystal is itself among the listed phases, one from Alexandria."]}, "run_times": {"relaxation_and_ground_state": ["The learned potential PET-OMat, first guess at the structure, which DFT may not use (11 atoms): 7 s on 4 vCPUs (Intel Xeon).", "r²SCAN single point, 2 runs (11 atoms): 38 s (288 k-points, light settings) and 47 s (80 k-points, spin-polarised) on 4 vCPUs (Intel Xeon).", "r²SCAN single point, 48 runs (spin-polarised): from 6 s (11 atoms, 288 k-points, light settings) to 2.3 min (44 atoms, 72 k-points, light settings) on 16 vCPUs, summing to 14 min.", "r²SCAN relaxation, 3 runs (spin-polarised): from 24 s (11 atoms, 405 k-points, 6 steps) to 84 s (11 atoms, 405 k-points, 8 steps) on 16 vCPUs, summing to 2.6 min.", "r²SCAN single point, 2 runs (11 atoms, 288 k-points, spin-polarised, light settings): 29 to 30 s each on 16 vCPUs (AMD EPYC).", "r²SCAN single point with band energies, 2 runs (11 atoms, 756 k-points, spin-polarised): 30 s (bands at 239 k-points) and 32 s (bands at 238 k-points) on 16 vCPUs (AMD EPYC).", "Together these used 5.1 vCPU-hours."]}}